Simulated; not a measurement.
{"formula": "CsTlRuCl6", "space_group": "P312", "property": "band gap", "method": {"name": "HSE06, without phonons or spin–orbit coupling, but for the values that name the coupling", "program": "dft", "known_error": "In our tests on 13 compounds of Ru, Rh or Os without moments, to which it gave under 2.3 eV, HSE06's gap was always wider than the measured one, by 0.35 eV on average."}, "notes": ["The change that spin–orbit coupling makes to the gap is from HSE06 made self-consistent with it.", "In our tests on five halides of Tl or Pb, HSE06's gap with the coupling was 0.4 to 1.0 eV narrower than the measured one."], "structure": {"cell": {"a": 6.702, "c": 7.494}, "sites": [["Cs", "1a", 0, 0, 0], ["Tl", "1d", "1/3", "2/3", 0.5], ["Ru", "1f", "2/3", "1/3", 0.5], ["Cl", "6l", 0.3821, 0.0427, 0.6804]], "relaxed_in": "r²SCAN+rVV10", "starting_structure": "a calculated one from the Alexandria database"}, "values": {"band_gap_eV": 1.32, "gap_type": "indirect", "valence_top_at": "L", "conduction_bottom_at": "Γ", "least_direct_gap_eV": 1.45, "least_direct_gap_at": "M", "band_gap_with_spin_orbit_eV": 1.23, "least_direct_gap_with_spin_orbit_eV": 1.32}, "ground_state": {"method": "r²SCAN+rVV10", "program": "dft", "energy_above_hull_meV_per_atom": 113, "band_gap_eV": 0.79, "band_gap_with_spin_orbit_eV": 0.75, "magnetic_order": "none"}, "run_times": {"this_property": ["HSE06 single point with band energies, 2 runs (9 atoms): 20 s (3×3×3 k-mesh, bands at 3 k-points) and 45 s (4×4×4 k-mesh, bands at 1 k-point) on 16 vCPUs.", "HSE06+SOC single point with band energies (9 atoms, 3×3×3 k-mesh, bands at 3 k-points): 3.9 min on 16 vCPUs (Intel Xeon).", "Together these used 80 vCPU-minutes."]}}